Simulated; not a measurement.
{"formula": "MgNi6Si6", "space_group": "P6/mmm", "property": "electric field gradients and quadrupole couplings", "method": {"name": "r²SCAN", "program": "our DFT code", "known_error": "In our tests on 74 crystals, 83 quadrupole couplings of various elements lay typically 10% from the measured ones, and within 25% four times in five, though small ones can be far off."}, "notes": ["The gradients are for atoms at rest. Vzz is the tensor's principal value of largest size. A coupling is the size of eQVzz/h, for the isotope's tabulated quadrupole moment Q (Stone, IAEA, INDC(NDS)-0833, 2021). A site's number counts its element's sites in the structure's order.", "The gradient at Ni is less sure than the known error says. In our repeats of gradients over 0.3 × 10²¹ V/m² that passed our other checks, our DFT code's and VASP's sizes differed by over a quarter at 17 of 48 sites of Ni and 12 of 44 of Ir, against 4% of all others."], "caution": "Some of these results are doubtful; see the notes after them.", "values": {"sites": {"Mg": {"Vzz_1e21_V_per_m2": -0.34, "asymmetry": 0.0, "Vzz_axis": "along c (towards a neighbouring Si)", "isotope": "25Mg", "quadrupole_coupling_size_MHz": 1.62, "highest_NQR_line_MHz": 0.486}, "Ni": {"Vzz_1e21_V_per_m2": -4.51, "asymmetry": 0.21, "isotope": "61Ni", "quadrupole_coupling_size_MHz": 17.7, "highest_NQR_line_MHz": 8.9}, "Si1": {"Vzz_1e21_V_per_m2": -5.6, "asymmetry": 0.0}, "Si2": {"Vzz_1e21_V_per_m2": -5.31, "asymmetry": 0.0}, "Si3": {"Vzz_1e21_V_per_m2": -3.88, "asymmetry": 0.0}}}, "structure": {"cell": {"a": 4.856, "c": 7.593}, "sites": [["Mg", "1a", 0, 0, 0], ["Ni", "6i", 0.5, 0, 0.2505], ["Si", "2c", "1/3", "2/3", 0], ["Si", "2d", "1/3", "2/3", 0.5], ["Si", "2e", 0, 0, 0.3462]], "relaxed_in": "r²SCAN", "starting_structure": "a calculated one from the Materials Project"}, "ground_state": {"method": "r²SCAN", "program": "our DFT code", "energy_above_hull_meV_per_atom": 65, "magnetic_order": "none"}, "notes_on_the_results": {"notes": ["At Ni, Si1, Si2 and Si3, a coarser mesh of k-points may change the gradient by up to a quarter, or by 0.04 × 10²¹ V/m² where it is small."]}, "run_times": {"this_property": ["Our DFT code, r²SCAN single point with electric field gradients (13 atoms, 1,521 k-points): 7 s on 16 vCPUs (AMD EPYC).", "Our DFT code, r²SCAN single point with electric field gradients (13 atoms, 700 k-points): 15 s on 4 vCPUs (AMD EPYC).", "Together these used 2.9 vCPU-minutes."]}}